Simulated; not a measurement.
{"formula": "Pr2Be2GeO7", "space_group": "P-42_1m", "property": "lattice thermal conductivity", "of": {"temperature_K": 600}, "method": {"name": "the phonons' Boltzmann equation with three-phonon, four-phonon and isotope scattering, and wave-like tunnelling between branches, on forces from r²SCAN", "program": "Our DFT code, phono3py 4.13 and FourPhonon 1.3, with our own scripts for the force constants", "known_error": "In our test of r²SCAN near 300 K on 7 crystals with such strongly damped phonons, it was typically a factor of 1.4 from the measured value, and mostly too low."}, "notes": ["The conductivity is a mean over directions, for the perfect lattice as it is at 0 K, whether or not that survives to this temperature.", "The force constants were fitted to the forces in 58 randomly displaced supercells, with Born charges found by perturbation theory in our DFT code with r²SCAN.", "The strongest bonds set the cubic forces' share, which says little of a loosely held atom.", "The carriers' medians are weighted by the heat that each mode carries, and that of the free path needn't be the product of the other two. These medians follow whichever modes still carry the heat, so more scattering can raise them.", "Branches are counted from the lowest at each wavevector.", "The phonons' mesh has 225 wavevectors, and a listed mode's share of the heat is that of all its equivalent wavevectors together. The modes nearest Γ also stand for the longer waves that the mesh misses, so their shares, and those of the lowest frequencies, depend on the mesh.", "Tunnelling between branches is in the conductivity, and is left out of the shares of the heat and of the medians.", "The 4f levels of Pr, which scatter phonons and hold heat in a real crystal, are left out.", "Wavevectors q are in the reciprocal axes of the conventional cell.", "Our tests of these vibrations against measurement had no crystal with a partly filled 4f shell in the core.", "The remaining notes are on the crystal's structure and ground state.", "Pr is calculated as trivalent, with its 4f electrons held in the core, so their moment and levels are left out. Its PAW file is pslibrary's, regenerated with an added f projector that was set by agreement with VASP.", "Pr's filled 4f level can really lie above the anions' bands, and narrow the gap greatly.", "The gap in r²SCAN is usually too narrow, unless a real 4f level lies inside it."], "caution": "Some of these results are doubtful; see the notes after them.", "values": {"conductivity_W_per_m_K": 4.0, "conductivity_by_axis_W_per_m_K": {"a": 3.9, "b": 3.9, "c": 4.2}, "isotopically_pure_conductivity_W_per_m_K": 4.0, "conductivity_in_100_nm_grains_W_per_m_K": 2.8, "conductivity_by_axis_within_one_100_nm_grain_W_per_m_K": {"a": 2.9, "b": 2.9, "c": 2.6}, "frequency_below_which_heat_is_carried_in_100_nm_grains_cm-1": {"50%": 71, "90%": 249}, "percent_of_heat_by_the_lowest_three_branches_in_100_nm_grains": 73, "lattice_thermal_diffusivity_mm2_per_s": 1.3, "isochoric_heat_capacity_MJ_per_m3_K": 3.11, "heat_carriers": {"median_free_path_nm": 42, "median_speed_km_per_s": 3.5, "median_lifetime_ps": 12, "percent_of_heat_capacity_that_carries_half_the_heat": 0.34}, "frequency_below_which_heat_is_carried_cm-1": {"50%": 56, "90%": 148}, "percent_of_heat_by_frequency_cm-1": {"0 to 50": 41, "50 to 100": 41, "100 to 150": 8, "150 to 200": 2, "200 to 250": 1, "250 to 300": 1, "300 to 350": 1, "over 350": 5}, "percent_of_heat_by_branch": {"1": 26, "2": 29, "3": 27, "4": 1, "5": 0, "6": 1, "7 to 72": 15}, "modes_that_carry_the_most_heat": [{"branch": 3, "at": "q = (0, 0, 1/9)", "equivalent_wavevectors": 2, "frequency_cm-1": 50, "speed_km_per_s": 6.5, "lifetime_ps": 41, "percent_of_heat": 10.2}, {"branch": 1, "at": "q = (1/5, 0, 1/9)", "equivalent_wavevectors": 8, "frequency_cm-1": 43, "speed_km_per_s": 3.5, "lifetime_ps": 30, "percent_of_heat": 8.8}, {"branch": 3, "at": "q = (1/5, 0, 0)", "equivalent_wavevectors": 4, "frequency_cm-1": 59, "speed_km_per_s": 6.3, "lifetime_ps": 12, "percent_of_heat": 7.0}, {"branch": 2, "at": "q = (1/5, 0, 0)", "equivalent_wavevectors": 4, "frequency_cm-1": 35, "speed_km_per_s": 3.8, "lifetime_ps": 31, "percent_of_heat": 6.8}, {"branch": 2, "at": "q = (1/5, 0, 1/9)", "equivalent_wavevectors": 8, "frequency_cm-1": 44, "speed_km_per_s": 3.7, "lifetime_ps": 16, "percent_of_heat": 5.2}, {"branch": 3, "at": "q = (1/5, 0, 1/9)", "equivalent_wavevectors": 8, "frequency_cm-1": 75, "speed_km_per_s": 5.5, "lifetime_ps": 4.8, "percent_of_heat": 3.4}, {"branch": 2, "at": "q = (1/5, 1/5, 1/9)", "equivalent_wavevectors": 8, "frequency_cm-1": 53, "speed_km_per_s": 3.4, "lifetime_ps": 14, "percent_of_heat": 3.4}, {"branch": 1, "at": "q = (1/5, 0, 0)", "equivalent_wavevectors": 4, "frequency_cm-1": 32, "speed_km_per_s": 3.6, "lifetime_ps": 18, "percent_of_heat": 3.3}], "heat_capacity_weighted_anharmonic_linewidth_percent_of_frequency": 4.0, "cubic_forces_at_classical_thermal_displacements_percent_of_harmonic": 22, "four_phonon_percent_of_heat_carrying_phonons_scattering": 8, "tunnelling_percent_of_conductivity": 15}, "structure": {"cell": {"a": 7.627, "c": 4.925}, "sites": [["Pr", "4e", 0.1597, 0.6597, 0.4956], ["Be", "4e", 0.367, 0.867, 0.0392], ["Ge", "2a", 0, 0, 0], ["O", "2c", 0, 0.5, 0.8324], ["O", "4e", 0.3583, 0.8583, 0.7196], ["O", "8f", 0.0769, 0.1732, 0.7987]], "relaxed_in": "r²SCAN", "starting_structure": "a measured one from the Crystallography Open Database"}, "ground_state": {"method": "r²SCAN", "program": "our DFT code", "energy_above_hull_meV_per_atom": 0, "magnetic_order_without_4f_moments": "none"}, "notes_on_the_results": {"notes": ["The conductivity would be 7% higher without four-phonon scattering, and unchanged in the relaxation-time approximation.", "Our own correction for the longest sound waves, which phono3py's mesh samples poorly, gives 19% of the conductivity.", "The grains' walls are taken to scatter every phonon. The conductivity in grains includes 0.59 W/(m K) of tunnelling, which was calculated again with the walls' scattering added to the modes' widths. The values by axis within one grain include tunnelling.", "Tunnelling isn't calculated again for the mean values without four-phonon scattering and with one isotope of each element, but is held at 0.59 W/(m K).", "By the fitted force constants, the lowest optical mode at Γ is 99 cm⁻¹, moving the atoms mostly along c, with 84% of its kinetic energy on Pr and 10% on O; and the lowest mode of the waves that double the cell, at X, is 73 cm⁻¹, moving the atoms mostly along c, with 69% of its kinetic energy on Pr, 17% on O and 12% on Ge. A mode can be low because its atoms are heavy, so these shares needn't show which atom is held most loosely.", "At 600 K its phonons are strongly damped. Heat then also shifts their frequencies, which is left out, and can change the value by a third or more.", "A separate calculation of its harmonic spectrum, by frozen waves, found no imaginary mode at its own wavevectors."]}, "run_times": {"this_property": ["Drawing of randomly displaced supercells: 2 s on 4 vCPUs (Intel Xeon).", "Our DFT code, r²SCAN single point, 52 runs: from 10 s (120 atoms, 2 k-points) to 29 s (120 atoms, 2×2×2 k-mesh) on 16 vCPUs (AMD EPYC), summing to 13 min.", "Our DFT code, r²SCAN single point, 10 runs: from 21 s (72 atoms, 4 k-points) to 27 s (96 atoms, 2 k-points) on 4 vCPUs (AMD EPYC), summing to 3.9 min.", "Our DFT code, r²SCAN DFPT permittivity and Born charges with their ground state (24 atoms, 45 k-points, 96-point k-mesh for the field's response in a reduced basis): 88 s on 16 vCPUs (AMD EPYC).", "phono3py and FourPhonon, phonon Boltzmann transport with three-phonon scattering and randomly sampled four-phonon processes, after a fit of force constants to given forces (24 atoms, 225 three-phonon q-points): 2.6 min on 16 vCPUs (AMD EPYC).", "Together these used 4.7 vCPU-hours."]}}